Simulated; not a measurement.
{"series": "Cl atoms in place of O in amorphous In–Ga–Zn oxides with In:Ga = 1:1", "what_changes": "Zn's share of the cations, and the rate of cooling where the members' names differ in it", "about": "These values are gathered from the members' own records, and the series may have further members that aren't given here. A pair of members is compared in the methods that have both. The methods disagree on it if two put it in opposite orders, each by more than any stated margin, and it's otherwise too close to tell if one is within that margin. Signs are counted likewise. A percentage is null where the mean size is within the margin. Agreement between methods doesn't show that they're right.", "quantities": [{"quantity": "the mean over sites of the barrier of the lowest hop found at charge +1 (Cl moves to another place), in eV", "methods_and_checks": ["Plane-wave PAW DFT in our DFT code, in periodic amorphous cells of about 72 metal atoms that a learned potential quenched and r²SCAN relaxed. r²SCAN found the structures, and the hybrids are single points there. DD-PBE0 has 1/ε∞ of exact exchange, and HISS is a double range-separated hybrid. Each site is an O that was chosen at random, apart from its cell's others. \"HSE06, relaxed\" is no single point, but has each structure converged again in HSE06. At each charge DFT relaxed starting structures about the site. Where a first round of those gave a form of the wanted sort, with an even number of electrons, a learned potential proposed more. The lowest form of that sort was taken, which needn't be the lowest in the cell. Where hops were searched, it then settled, step by step, into any lower minimum that it reaches with its charge kept, either over less than 0.2 eV or, if that minimum is no hop away, by a way no higher than its lowest hop. The film wasn't annealed about it. At +1 it's the ion Cl⁻ at the chosen O's site, or within 2.5 Å of it. At −1, r²SCAN searched for a form that traps two further electrons on metals, of which one lies within 4.2 Å of that site or of the ion. Where there is none, or the level (+1/−1) lies over the conduction edge, it's a shallow donor as far as this search shows, and any such trap is at most metastable. Its starts had the ion at or beside its site, so that form and level are for an ion that has had no time to diffuse away. Parting into a neutral vacancy and a distant ion is often lower, and is estimated apart, where both were calculated. That adds the vacancy's formation energy to that of the added ion that is its cell's lowest in r²SCAN, with no interaction or barrier. Charge 0 wasn't searched, since all three traps of one electron that we tested gave it to the band in a larger cell. A hop moves the defect by over 1.5 Å, or changes which anions are bonded to each other. It keeps its charge all the way, and in r²SCAN has a barrier back of at least 0.15 eV. Ways on which the charge leaves for a band weren't aimed at, and don't count. A move of under 2.5 Å counts only if the ion both loses a metal and gains one. Changing places with an O was hardly searched. A hop may only cross the void that it's in, and leaving that can take several times as much, so the lowest doesn't show how mobile it is. Its hops were aimed at places between the film's atoms. Most leave its own site vacant, though an O may move in. Those by way of a second vacancy, which may be far lower, weren't searched. A hop's barrier is r²SCAN's highest saddle over the start, with no zero-point energy or correction for images. Where it has several, those within 0.1 eV of that one were tested too, and some lower ones, as where its prefactor is large. Its rate adds the waiting time over any of them that lengthens the wait by a quarter or more in some method. An untested one may still be the slowest. A rate is along that one way, and counts no time in any minimum but the start. A hop's end may fall further. A single hop may be undone, so these aren't the activation energies of diffusion. A hop is a site's lowest of its sort in r²SCAN, even where the defect would sooner ionise. A site has no value where none of that sort was converged, and may have none where its search suggests a lower one, so those that have one needn't be typical. Nor has it one in a method in which the hop is shallow, with a filled level at its start or a counted saddle over the conduction edge or within 0.3 eV of it. Of a site's hops that end with the same sort of bonds among anions, only the lowest counts, and none does where a lower way was left unjoined. Two sites that lead to one form and hop count once. The methods share their sites, so they can agree on a difference that is only the sites' scatter. At 14 sites of seven such defects in two compositions, r²SCAN's search was repeated with about twice the starts and paths. Two, of F and Cl in an O's place, found lower starts and hadn't ended. Of the others' 14 lowest barriers, eight stayed within 0.05 eV, and six fell, by 3 to 23%, so a lower hop is often missed. Converged again in cells four times as large, in r²SCAN at the lower cutoff, 13 barriers moved by 0.06 eV (root mean square; 4% of their mean), and one of them by about 20%. Another, which moves 26 atoms, didn't converge there. At the same structures, 94 r²SCAN barriers, none of them O₂'s, differed in VASP by 0.05 eV (root mean square; 4% of their mean), and the oxide ion's by 9%. Against the RPA at the same structures, 131 barriers of F, Cl, N₂ and the oxide ion differed by 8% in r²SCAN, 4% in HSE06, 5% in DD-PBE0 and 14% in HISS (root mean squares, over their mean of 1.3 eV). These defects' prefactors weren't tested, and nor was the harmonic approximation. We know of no measured barrier or rate that is surely this defect's, so these values are unchecked."], "members": [{"member": "In:Ga:Zn = 1:1:0, cooled at 10 K/ps", "note": "Over 8 of 8 sites, with a standard error of about 0.24.", "r²SCAN": 1.86, "HSE06": 1.9, "DD-PBE0": 1.91, "HISS": 2.03, "HSE06, relaxed": 1.9}, {"member": "In:Ga:Zn = 2:2:1, cooled at 10 K/ps", "note": "Over 6 of 8 sites, with a standard error of about 0.24. Those that have it needn't be typical.", "r²SCAN": 1.3, "HSE06": 1.34, "DD-PBE0": 1.35, "HISS": 1.42, "HSE06, relaxed": 1.32}, {"member": "In:Ga:Zn = 1:1:1, cooled at 10 K/ps", "note": "Over 12 of 16 sites, with a standard error of about 0.23. Those that have it needn't be typical.", "r²SCAN": 1.93, "HSE06": 1.99, "DD-PBE0": 2.01, "HISS": 2.12, "HSE06, relaxed": 2.0}, {"member": "In:Ga:Zn = 1:1:2, cooled at 30 K/ps", "note": "Over 7 of 8 sites, with a standard error of about 0.26.", "r²SCAN": 2.2, "HSE06": 2.24, "DD-PBE0": 2.25, "HISS": 2.33, "HSE06, relaxed": 2.23}, {"member": "In:Ga:Zn = 1:1:4, cooled at 10 K/ps", "note": "Over 5 of 6 sites, with a standard error of about 0.21.", "r²SCAN": 1.3, "HSE06": 1.32, "DD-PBE0": 1.32, "HISS": 1.35, "HSE06, relaxed": 1.32}], "agreement": {"margin": 0.37, "all methods": {"on_each_member's_sign": {"agree": 5, "disagree": 0}, "on_each_pair's_order": {"agree": 6, "disagree": 0, "too_close_to_tell": 4}}, "HSE06 against r²SCAN": {"on_each_member's_sign": {"agree": 5, "disagree": 0}, "on_each_pair's_order": {"agree": 6, "disagree": 0, "too_close_to_tell": 4}, "mean_difference": 0.04, "mean_absolute_difference_as_percent_of_the_mean_size": 2.3, "mean_absolute_difference_in_changes_between_members_as_percent_of_their_mean_size": 3.3}, "DD-PBE0 against r²SCAN": {"on_each_member's_sign": {"agree": 5, "disagree": 0}, "on_each_pair's_order": {"agree": 6, "disagree": 0, "too_close_to_tell": 4}, "mean_difference": 0.05, "mean_absolute_difference_as_percent_of_the_mean_size": 2.9, "mean_absolute_difference_in_changes_between_members_as_percent_of_their_mean_size": 4.9}, "HISS against r²SCAN": {"on_each_member's_sign": {"agree": 5, "disagree": 0}, "on_each_pair's_order": {"agree": 6, "disagree": 0, "too_close_to_tell": 4}, "mean_difference": 0.132, "mean_absolute_difference_as_percent_of_the_mean_size": 7.7, "mean_absolute_difference_in_changes_between_members_as_percent_of_their_mean_size": 13.6}, "HSE06, relaxed against r²SCAN": {"on_each_member's_sign": {"agree": 5, "disagree": 0}, "on_each_pair's_order": {"agree": 6, "disagree": 0, "too_close_to_tell": 4}, "mean_difference": 0.036, "mean_absolute_difference_as_percent_of_the_mean_size": 2.1, "mean_absolute_difference_in_changes_between_members_as_percent_of_their_mean_size": 4.9}}}, {"quantity": "the mean over sites of log10 of the rate per second of the lowest hop found at charge +1 (Cl moves to another place), at 400 °C", "methods_and_checks": ["Plane-wave PAW DFT in our DFT code, in periodic amorphous cells of about 72 metal atoms that a learned potential quenched and r²SCAN relaxed. r²SCAN found the structures, and the hybrids are single points there. DD-PBE0 has 1/ε∞ of exact exchange, and HISS is a double range-separated hybrid. Each site is an O that was chosen at random, apart from its cell's others. \"HSE06, relaxed\" is no single point, but has each structure converged again in HSE06. At each charge DFT relaxed starting structures about the site. Where a first round of those gave a form of the wanted sort, with an even number of electrons, a learned potential proposed more. The lowest form of that sort was taken, which needn't be the lowest in the cell. Where hops were searched, it then settled, step by step, into any lower minimum that it reaches with its charge kept, either over less than 0.2 eV or, if that minimum is no hop away, by a way no higher than its lowest hop. The film wasn't annealed about it. At +1 it's the ion Cl⁻ at the chosen O's site, or within 2.5 Å of it. At −1, r²SCAN searched for a form that traps two further electrons on metals, of which one lies within 4.2 Å of that site or of the ion. Where there is none, or the level (+1/−1) lies over the conduction edge, it's a shallow donor as far as this search shows, and any such trap is at most metastable. Its starts had the ion at or beside its site, so that form and level are for an ion that has had no time to diffuse away. Parting into a neutral vacancy and a distant ion is often lower, and is estimated apart, where both were calculated. That adds the vacancy's formation energy to that of the added ion that is its cell's lowest in r²SCAN, with no interaction or barrier. Charge 0 wasn't searched, since all three traps of one electron that we tested gave it to the band in a larger cell. A hop moves the defect by over 1.5 Å, or changes which anions are bonded to each other. It keeps its charge all the way, and in r²SCAN has a barrier back of at least 0.15 eV. Ways on which the charge leaves for a band weren't aimed at, and don't count. A move of under 2.5 Å counts only if the ion both loses a metal and gains one. Changing places with an O was hardly searched. A hop may only cross the void that it's in, and leaving that can take several times as much, so the lowest doesn't show how mobile it is. Its hops were aimed at places between the film's atoms. Most leave its own site vacant, though an O may move in. Those by way of a second vacancy, which may be far lower, weren't searched. A hop's barrier is r²SCAN's highest saddle over the start, with no zero-point energy or correction for images. Where it has several, those within 0.1 eV of that one were tested too, and some lower ones, as where its prefactor is large. Its rate adds the waiting time over any of them that lengthens the wait by a quarter or more in some method. An untested one may still be the slowest. A rate is along that one way, and counts no time in any minimum but the start. A hop's end may fall further. A single hop may be undone, so these aren't the activation energies of diffusion. A hop is a site's lowest of its sort in r²SCAN, even where the defect would sooner ionise. A site has no value where none of that sort was converged, and may have none where its search suggests a lower one, so those that have one needn't be typical. Nor has it one in a method in which the hop is shallow, with a filled level at its start or a counted saddle over the conduction edge or within 0.3 eV of it. Of a site's hops that end with the same sort of bonds among anions, only the lowest counts, and none does where a lower way was left unjoined. Rates are from harmonic transition-state theory with quantum modes and no thermal expansion, times Skodje and Truhlar's tunnelling factor for a parabolic barrier. A prefactor is one saddle's rate divided by exp(−barrier/kT), so it includes the zero-point energy, which the barrier leaves out. Every method's rate has r²SCAN's prefactor, in which any other mode within 15 cm⁻¹ of zero counts as 15. Two sites that lead to one form and hop count once. The methods share their sites, so they can agree on a difference that is only the sites' scatter. At 14 sites of seven such defects in two compositions, r²SCAN's search was repeated with about twice the starts and paths. Two, of F and Cl in an O's place, found lower starts and hadn't ended. Of the others' 14 lowest barriers, eight stayed within 0.05 eV, and six fell, by 3 to 23%, so a lower hop is often missed. Converged again in cells four times as large, in r²SCAN at the lower cutoff, 13 barriers moved by 0.06 eV (root mean square; 4% of their mean), and one of them by about 20%. Another, which moves 26 atoms, didn't converge there. At the same structures, 94 r²SCAN barriers, none of them O₂'s, differed in VASP by 0.05 eV (root mean square; 4% of their mean), and the oxide ion's by 9%. Against the RPA at the same structures, 131 barriers of F, Cl, N₂ and the oxide ion differed by 8% in r²SCAN, 4% in HSE06, 5% in DD-PBE0 and 14% in HISS (root mean squares, over their mean of 1.3 eV). These defects' prefactors weren't tested, and nor was the harmonic approximation. We know of no measured barrier or rate that is surely this defect's, so these values are unchecked."], "members": [{"member": "In:Ga:Zn = 1:1:0, cooled at 10 K/ps", "note": "Over 7 of 8 sites, with a standard error of about 1.66.", "r²SCAN": -1.6, "HSE06": -1.9, "DD-PBE0": -2.1, "HISS": -3.0, "HSE06, relaxed": -2.0}, {"member": "In:Ga:Zn = 2:2:1, cooled at 10 K/ps", "note": "Over 6 of 8 sites, with a standard error of about 1.82. Those that have it needn't be typical.", "r²SCAN": 3.6, "HSE06": 3.3, "DD-PBE0": 3.2, "HISS": 2.7, "HSE06, relaxed": 3.4}, {"member": "In:Ga:Zn = 1:1:1, cooled at 10 K/ps", "note": "Over 11 of 16 sites, with a standard error of about 1.59. Those that have it needn't be typical.", "r²SCAN": -0.4, "HSE06": -0.8, "DD-PBE0": -1.0, "HISS": -1.8, "HSE06, relaxed": -0.8}, {"member": "In:Ga:Zn = 1:1:2, cooled at 30 K/ps", "note": "Over 7 of 8 sites, with a standard error of about 1.71.", "r²SCAN": -3.6, "HSE06": -3.9, "DD-PBE0": -3.9, "HISS": -4.5, "HSE06, relaxed": -3.8}, {"member": "In:Ga:Zn = 1:1:4, cooled at 10 K/ps", "note": "Over 5 of 6 sites, with a standard error of about 1.44.", "r²SCAN": 3.0, "HSE06": 2.8, "DD-PBE0": 2.8, "HISS": 2.6, "HSE06, relaxed": 2.8}], "agreement": {"margin": 2.57, "all methods": {"on_each_member's_sign": {"agree": 3, "disagree": 0, "too_close_to_tell": 2}, "on_each_pair's_order": {"agree": 7, "disagree": 0, "too_close_to_tell": 3}}, "HSE06 against r²SCAN": {"on_each_member's_sign": {"agree": 3, "disagree": 0, "too_close_to_tell": 2}, "on_each_pair's_order": {"agree": 7, "disagree": 0, "too_close_to_tell": 3}, "mean_difference": -0.3, "mean_absolute_difference_as_percent_of_the_mean_size": null, "mean_absolute_difference_in_changes_between_members_as_percent_of_their_mean_size": 2.1}, "DD-PBE0 against r²SCAN": {"on_each_member's_sign": {"agree": 3, "disagree": 0, "too_close_to_tell": 2}, "on_each_pair's_order": {"agree": 7, "disagree": 0, "too_close_to_tell": 3}, "mean_difference": -0.4, "mean_absolute_difference_as_percent_of_the_mean_size": null, "mean_absolute_difference_in_changes_between_members_as_percent_of_their_mean_size": 5.3}, "HISS against r²SCAN": {"on_each_member's_sign": {"agree": 3, "disagree": 0, "too_close_to_tell": 2}, "on_each_pair's_order": {"agree": 7, "disagree": 0, "too_close_to_tell": 3}, "mean_difference": -1.0, "mean_absolute_difference_as_percent_of_the_mean_size": null, "mean_absolute_difference_in_changes_between_members_as_percent_of_their_mean_size": 13.2}, "HSE06, relaxed against r²SCAN": {"on_each_member's_sign": {"agree": 3, "disagree": 0, "too_close_to_tell": 2}, "on_each_pair's_order": {"agree": 7, "disagree": 0, "too_close_to_tell": 3}, "mean_difference": -0.28, "mean_absolute_difference_as_percent_of_the_mean_size": null, "mean_absolute_difference_in_changes_between_members_as_percent_of_their_mean_size": 3.2}}}, {"quantity": "the mean over sites of the level (+1/−1) from the conduction edge, in eV", "methods_and_checks": ["Plane-wave PAW DFT in our DFT code, in periodic amorphous cells of about 72 metal atoms that a learned potential quenched and r²SCAN relaxed. r²SCAN found the structures, and the hybrids are single points there. DD-PBE0 has 1/ε∞ of exact exchange, and HISS is a double range-separated hybrid. Each site is an O that was chosen at random, apart from its cell's others. \"HSE06, relaxed\" is no single point, but has each structure converged again in HSE06. At each charge DFT relaxed starting structures about the site. Where a first round of those gave a form of the wanted sort, with an even number of electrons, a learned potential proposed more. The lowest form of that sort was taken, which needn't be the lowest in the cell. Where hops were searched, it then settled, step by step, into any lower minimum that it reaches with its charge kept, either over less than 0.2 eV or, if that minimum is no hop away, by a way no higher than its lowest hop. The film wasn't annealed about it. At +1 it's the ion Cl⁻ at the chosen O's site, or within 2.5 Å of it. At −1, r²SCAN searched for a form that traps two further electrons on metals, of which one lies within 4.2 Å of that site or of the ion. Where there is none, or the level (+1/−1) lies over the conduction edge, it's a shallow donor as far as this search shows, and any such trap is at most metastable. Its starts had the ion at or beside its site, so that form and level are for an ion that has had no time to diffuse away. Parting into a neutral vacancy and a distant ion is often lower, and is estimated apart, where both were calculated. That adds the vacancy's formation energy to that of the added ion that is its cell's lowest in r²SCAN, with no interaction or barrier. Charge 0 wasn't searched, since all three traps of one electron that we tested gave it to the band in a larger cell. A formation energy has the Fermi level at the same method's conduction edge, counts Cl from ½Cl₂ and O from ½O₂ at rest, and has Kumagai and Oba's correction for a charge's images. A level (q/q′) is the Fermi level at which those charges' lowest forms tie. Unless they say otherwise, levels are counted from the same method's conduction edge in the perfect cell, with its atoms at rest, so a positive one is in the band. The valence edge is that cell's highest filled level, and a level under it means that the holes would rather be in the band. Two charges' forms may lie at different places, and what is calculated from both then includes the energy of that move. A site that has no such form, as one that traps nothing, has no value. Two sites that lead to one form count once. The methods share their sites, so they can agree on a difference that is only the sites' scatter. At 30 sites of ten such defects in three compositions, r²SCAN's search was repeated with up to twice the starts and other random shakes. Of their 55 forms, 51 kept their energy within 0.05 eV. The other four differed by 0.3 to 0.5 eV (20 to 35% of r²SCAN's mean gap), two each way, so a search can miss a lower form. The two that fell were among the five traps beside F or Cl, so the level (+1/−1) may well be too high, there by 0.15 eV. In cells four times as large, relaxed again in r²SCAN at the lower cutoff and with no new search, 55 formation energies moved by 0.13 eV, and 39 levels by 0.12 (root mean squares; both about 9% of that gap). Those of charged added O, of two holes and of two trapped electrons moved by up to 0.5. At the same structures, 16 r²SCAN levels differed in VASP by 0.04 eV, and 47 formation energies by 0.08 (root mean squares; 3 and 6% of that gap). At 15 sites this defect's formation energy at +1 was higher there, by 0.13 eV (9%) on average, for a reason that we haven't traced. From each method's conduction edge, 27 two-electron levels of added O, and of N, F or Cl in an O's place, lay on average 0.60 eV higher in r²SCAN than in the RPA with G₀W₀'s edge, and 0.42 higher in HSE06 (20 and 14% of G₀W₀'s gap). DD-PBE0's and HISS's differed from the RPA's by 2 and 4% of it (root mean squares). No energy or level of this defect in an amorphous film was compared with a measurement, so those and their trends with composition are unchecked. In crystals, the enthalpies of making ZnCl₂, GaCl₃ and InCl₃ from their metals' oxides and Cl₂, with O₂ given off, were compared with measured ones, at 298 K and with r²SCAN's harmonic modes. HSE06's were 0.06 eV off for each Cl (a root mean square; 25% of these small enthalpies), within our bar of 0.2 eV, r²SCAN's 28%, DD-PBE0's 24% and HISS's 9%. HSE06's changes between metals were off by 12% of the measured changes, within our bar of 50%. None has dispersion, which would lower these open crystals, so errors may cancel there. HSE06's gap of amorphous InGaZnO₄ is 21% under measured ones, and DD-PBE0's and HISS's are 8 to 9% over."], "members": [{"member": "In:Ga:Zn = 1:1:0, cooled at 10 K/ps", "note": "Over 8 of 8 sites, with a standard error of about 0.12. At 3 of the 8 the trap is shallow in r²SCAN, and a larger cell may not hold it. Hops were searched at 8 sites, which lets a form settle lower.", "r²SCAN": 0.97, "HSE06": 0.81, "DD-PBE0": 0.43, "HISS": 0.54, "HSE06, relaxed": 0.77}, {"member": "In:Ga:Zn = 2:2:1, cooled at 10 K/ps", "note": "Over 8 of 8 sites, with a standard error of about 0.08. At 5 of the 8 the trap is shallow in r²SCAN, and a larger cell may not hold it. Hops were searched at 8 sites, which lets a form settle lower.", "r²SCAN": 0.91, "HSE06": 0.71, "DD-PBE0": 0.31, "HISS": 0.4, "HSE06, relaxed": 0.66}, {"member": "In:Ga:Zn = 1:1:1, cooled at 10 K/ps", "note": "Over 13 of 16 sites, with a standard error of about 0.12. At 7 of the 13 the trap is shallow in r²SCAN, and a larger cell may not hold it. Hops were searched at 16 sites, which lets a form settle lower.", "r²SCAN": 0.92, "HSE06": 0.75, "DD-PBE0": 0.37, "HISS": 0.5, "HSE06, relaxed": 0.71}, {"member": "In:Ga:Zn = 1:1:2, cooled at 30 K/ps", "note": "Over 8 of 8 sites, with a standard error of about 0.17. At 7 of the 8 the trap is shallow in r²SCAN, and a larger cell may not hold it. Hops were searched at 8 sites, which lets a form settle lower.", "r²SCAN": 1.01, "HSE06": 0.82, "DD-PBE0": 0.42, "HISS": 0.57, "HSE06, relaxed": 0.78}, {"member": "In:Ga:Zn = 1:1:4, cooled at 10 K/ps", "note": "Over 6 of 6 sites, with a standard error of about 0.11. At 3 of the 6 the trap is shallow in r²SCAN, and a larger cell may not hold it. Hops were searched at 6 sites, which lets a form settle lower.", "r²SCAN": 0.9, "HSE06": 0.69, "DD-PBE0": 0.32, "HISS": 0.44, "HSE06, relaxed": 0.66}], "agreement": {"margin": 0.25, "all methods": {"on_each_member's_sign": {"agree": 5, "disagree": 0}, "on_each_pair's_order": {"agree": 0, "disagree": 0, "too_close_to_tell": 10}}, "HSE06 against r²SCAN": {"on_each_member's_sign": {"agree": 5, "disagree": 0}, "on_each_pair's_order": {"agree": 0, "disagree": 0, "too_close_to_tell": 10}, "mean_difference": -0.186, "mean_absolute_difference_as_percent_of_the_mean_size": 19.7, "mean_absolute_difference_in_changes_between_members_as_percent_of_their_mean_size": null}, "DD-PBE0 against r²SCAN": {"on_each_member's_sign": {"agree": 5, "disagree": 0}, "on_each_pair's_order": {"agree": 0, "disagree": 0, "too_close_to_tell": 10}, "mean_difference": -0.572, "mean_absolute_difference_as_percent_of_the_mean_size": 60.7, "mean_absolute_difference_in_changes_between_members_as_percent_of_their_mean_size": null}, "HISS against r²SCAN": {"on_each_member's_sign": {"agree": 5, "disagree": 0}, "on_each_pair's_order": {"agree": 0, "disagree": 0, "too_close_to_tell": 10}, "mean_difference": -0.452, "mean_absolute_difference_as_percent_of_the_mean_size": 48.0, "mean_absolute_difference_in_changes_between_members_as_percent_of_their_mean_size": null}, "HSE06, relaxed against r²SCAN": {"on_each_member's_sign": {"agree": 5, "disagree": 0}, "on_each_pair's_order": {"agree": 0, "disagree": 0, "too_close_to_tell": 10}, "mean_difference": -0.226, "mean_absolute_difference_as_percent_of_the_mean_size": 24.0, "mean_absolute_difference_in_changes_between_members_as_percent_of_their_mean_size": null}}}, {"quantity": "the mean over sites of the formation energy at charge +1, in eV", "methods_and_checks": ["Plane-wave PAW DFT in our DFT code, in periodic amorphous cells of about 72 metal atoms that a learned potential quenched and r²SCAN relaxed. r²SCAN found the structures, and the hybrids are single points there. DD-PBE0 has 1/ε∞ of exact exchange, and HISS is a double range-separated hybrid. Each site is an O that was chosen at random, apart from its cell's others. \"HSE06, relaxed\" is no single point, but has each structure converged again in HSE06. At each charge DFT relaxed starting structures about the site. Where a first round of those gave a form of the wanted sort, with an even number of electrons, a learned potential proposed more. The lowest form of that sort was taken, which needn't be the lowest in the cell. Where hops were searched, it then settled, step by step, into any lower minimum that it reaches with its charge kept, either over less than 0.2 eV or, if that minimum is no hop away, by a way no higher than its lowest hop. The film wasn't annealed about it. At +1 it's the ion Cl⁻ at the chosen O's site, or within 2.5 Å of it. At −1, r²SCAN searched for a form that traps two further electrons on metals, of which one lies within 4.2 Å of that site or of the ion. Where there is none, or the level (+1/−1) lies over the conduction edge, it's a shallow donor as far as this search shows, and any such trap is at most metastable. Its starts had the ion at or beside its site, so that form and level are for an ion that has had no time to diffuse away. Parting into a neutral vacancy and a distant ion is often lower, and is estimated apart, where both were calculated. That adds the vacancy's formation energy to that of the added ion that is its cell's lowest in r²SCAN, with no interaction or barrier. Charge 0 wasn't searched, since all three traps of one electron that we tested gave it to the band in a larger cell. A formation energy has the Fermi level at the same method's conduction edge, counts Cl from ½Cl₂ and O from ½O₂ at rest, and has Kumagai and Oba's correction for a charge's images. A level (q/q′) is the Fermi level at which those charges' lowest forms tie. Unless they say otherwise, levels are counted from the same method's conduction edge in the perfect cell, with its atoms at rest, so a positive one is in the band. The valence edge is that cell's highest filled level, and a level under it means that the holes would rather be in the band. Two charges' forms may lie at different places, and what is calculated from both then includes the energy of that move. A site that has no such form, as one that traps nothing, has no value. Two sites that lead to one form count once. The methods share their sites, so they can agree on a difference that is only the sites' scatter. At 30 sites of ten such defects in three compositions, r²SCAN's search was repeated with up to twice the starts and other random shakes. Of their 55 forms, 51 kept their energy within 0.05 eV. The other four differed by 0.3 to 0.5 eV (20 to 35% of r²SCAN's mean gap), two each way, so a search can miss a lower form. The two that fell were among the five traps beside F or Cl, so the level (+1/−1) may well be too high, there by 0.15 eV. In cells four times as large, relaxed again in r²SCAN at the lower cutoff and with no new search, 55 formation energies moved by 0.13 eV, and 39 levels by 0.12 (root mean squares; both about 9% of that gap). Those of charged added O, of two holes and of two trapped electrons moved by up to 0.5. At the same structures, 16 r²SCAN levels differed in VASP by 0.04 eV, and 47 formation energies by 0.08 (root mean squares; 3 and 6% of that gap). At 15 sites this defect's formation energy at +1 was higher there, by 0.13 eV (9%) on average, for a reason that we haven't traced. From each method's conduction edge, 27 two-electron levels of added O, and of N, F or Cl in an O's place, lay on average 0.60 eV higher in r²SCAN than in the RPA with G₀W₀'s edge, and 0.42 higher in HSE06 (20 and 14% of G₀W₀'s gap). DD-PBE0's and HISS's differed from the RPA's by 2 and 4% of it (root mean squares). No energy or level of this defect in an amorphous film was compared with a measurement, so those and their trends with composition are unchecked. In crystals, the enthalpies of making ZnCl₂, GaCl₃ and InCl₃ from their metals' oxides and Cl₂, with O₂ given off, were compared with measured ones, at 298 K and with r²SCAN's harmonic modes. HSE06's were 0.06 eV off for each Cl (a root mean square; 25% of these small enthalpies), within our bar of 0.2 eV, r²SCAN's 28%, DD-PBE0's 24% and HISS's 9%. HSE06's changes between metals were off by 12% of the measured changes, within our bar of 50%. None has dispersion, which would lower these open crystals, so errors may cancel there. HSE06's gap of amorphous InGaZnO₄ is 21% under measured ones, and DD-PBE0's and HISS's are 8 to 9% over."], "members": [{"member": "In:Ga:Zn = 1:1:0, cooled at 10 K/ps", "note": "Over 8 of 8 sites, with a standard error of about 0.13. Hops were searched at 8 sites, which lets a form settle lower.", "r²SCAN": 1.79, "HSE06": 2.05, "DD-PBE0": 2.43, "HISS": 2.48, "HSE06, relaxed": 2.08}, {"member": "In:Ga:Zn = 2:2:1, cooled at 10 K/ps", "note": "Over 8 of 8 sites, with a standard error of about 0.22. Hops were searched at 8 sites, which lets a form settle lower.", "r²SCAN": 1.44, "HSE06": 1.71, "DD-PBE0": 2.1, "HISS": 2.11, "HSE06, relaxed": 1.75}, {"member": "In:Ga:Zn = 1:1:1, cooled at 10 K/ps", "note": "Over 15 of 16 sites, with a standard error of about 0.16. Hops were searched at 16 sites, which lets a form settle lower.", "r²SCAN": 1.41, "HSE06": 1.71, "DD-PBE0": 2.08, "HISS": 2.09, "HSE06, relaxed": 1.74}, {"member": "In:Ga:Zn = 1:1:2, cooled at 30 K/ps", "note": "Over 8 of 8 sites, with a standard error of about 0.15. Hops were searched at 8 sites, which lets a form settle lower.", "r²SCAN": 1.03, "HSE06": 1.4, "DD-PBE0": 1.81, "HISS": 1.89, "HSE06, relaxed": 1.43}, {"member": "In:Ga:Zn = 1:1:4, cooled at 10 K/ps", "note": "Over 6 of 6 sites, with a standard error of about 0.31. Hops were searched at 6 sites, which lets a form settle lower.", "r²SCAN": 1.09, "HSE06": 1.43, "DD-PBE0": 1.79, "HISS": 1.8, "HSE06, relaxed": 1.45}], "agreement": {"margin": 0.44, "all methods": {"on_each_member's_sign": {"agree": 5, "disagree": 0}, "on_each_pair's_order": {"agree": 2, "disagree": 0, "too_close_to_tell": 8}}, "HSE06 against r²SCAN": {"on_each_member's_sign": {"agree": 5, "disagree": 0}, "on_each_pair's_order": {"agree": 2, "disagree": 0, "too_close_to_tell": 8}, "mean_difference": 0.308, "mean_absolute_difference_as_percent_of_the_mean_size": 22.8, "mean_absolute_difference_in_changes_between_members_as_percent_of_their_mean_size": null}, "DD-PBE0 against r²SCAN": {"on_each_member's_sign": {"agree": 5, "disagree": 0}, "on_each_pair's_order": {"agree": 2, "disagree": 0, "too_close_to_tell": 8}, "mean_difference": 0.69, "mean_absolute_difference_as_percent_of_the_mean_size": 51.0, "mean_absolute_difference_in_changes_between_members_as_percent_of_their_mean_size": null}, "HISS against r²SCAN": {"on_each_member's_sign": {"agree": 5, "disagree": 0}, "on_each_pair's_order": {"agree": 2, "disagree": 0, "too_close_to_tell": 8}, "mean_difference": 0.722, "mean_absolute_difference_as_percent_of_the_mean_size": 53.4, "mean_absolute_difference_in_changes_between_members_as_percent_of_their_mean_size": null}, "HSE06, relaxed against r²SCAN": {"on_each_member's_sign": {"agree": 5, "disagree": 0}, "on_each_pair's_order": {"agree": 2, "disagree": 0, "too_close_to_tell": 8}, "mean_difference": 0.338, "mean_absolute_difference_as_percent_of_the_mean_size": 25.0, "mean_absolute_difference_in_changes_between_members_as_percent_of_their_mean_size": null}}}, {"quantity": "the mean over sites of the formation energy at charge −1, in eV", "methods_and_checks": ["Plane-wave PAW DFT in our DFT code, in periodic amorphous cells of about 72 metal atoms that a learned potential quenched and r²SCAN relaxed. r²SCAN found the structures, and the hybrids are single points there. DD-PBE0 has 1/ε∞ of exact exchange, and HISS is a double range-separated hybrid. Each site is an O that was chosen at random, apart from its cell's others. \"HSE06, relaxed\" is no single point, but has each structure converged again in HSE06. At each charge DFT relaxed starting structures about the site. Where a first round of those gave a form of the wanted sort, with an even number of electrons, a learned potential proposed more. The lowest form of that sort was taken, which needn't be the lowest in the cell. Where hops were searched, it then settled, step by step, into any lower minimum that it reaches with its charge kept, either over less than 0.2 eV or, if that minimum is no hop away, by a way no higher than its lowest hop. The film wasn't annealed about it. At +1 it's the ion Cl⁻ at the chosen O's site, or within 2.5 Å of it. At −1, r²SCAN searched for a form that traps two further electrons on metals, of which one lies within 4.2 Å of that site or of the ion. Where there is none, or the level (+1/−1) lies over the conduction edge, it's a shallow donor as far as this search shows, and any such trap is at most metastable. Its starts had the ion at or beside its site, so that form and level are for an ion that has had no time to diffuse away. Parting into a neutral vacancy and a distant ion is often lower, and is estimated apart, where both were calculated. That adds the vacancy's formation energy to that of the added ion that is its cell's lowest in r²SCAN, with no interaction or barrier. Charge 0 wasn't searched, since all three traps of one electron that we tested gave it to the band in a larger cell. A formation energy has the Fermi level at the same method's conduction edge, counts Cl from ½Cl₂ and O from ½O₂ at rest, and has Kumagai and Oba's correction for a charge's images. A level (q/q′) is the Fermi level at which those charges' lowest forms tie. Unless they say otherwise, levels are counted from the same method's conduction edge in the perfect cell, with its atoms at rest, so a positive one is in the band. The valence edge is that cell's highest filled level, and a level under it means that the holes would rather be in the band. Two charges' forms may lie at different places, and what is calculated from both then includes the energy of that move. A site that has no such form, as one that traps nothing, has no value. Two sites that lead to one form count once. The methods share their sites, so they can agree on a difference that is only the sites' scatter. At 30 sites of ten such defects in three compositions, r²SCAN's search was repeated with up to twice the starts and other random shakes. Of their 55 forms, 51 kept their energy within 0.05 eV. The other four differed by 0.3 to 0.5 eV (20 to 35% of r²SCAN's mean gap), two each way, so a search can miss a lower form. The two that fell were among the five traps beside F or Cl, so the level (+1/−1) may well be too high, there by 0.15 eV. In cells four times as large, relaxed again in r²SCAN at the lower cutoff and with no new search, 55 formation energies moved by 0.13 eV, and 39 levels by 0.12 (root mean squares; both about 9% of that gap). Those of charged added O, of two holes and of two trapped electrons moved by up to 0.5. At the same structures, 16 r²SCAN levels differed in VASP by 0.04 eV, and 47 formation energies by 0.08 (root mean squares; 3 and 6% of that gap). At 15 sites this defect's formation energy at +1 was higher there, by 0.13 eV (9%) on average, for a reason that we haven't traced. From each method's conduction edge, 27 two-electron levels of added O, and of N, F or Cl in an O's place, lay on average 0.60 eV higher in r²SCAN than in the RPA with G₀W₀'s edge, and 0.42 higher in HSE06 (20 and 14% of G₀W₀'s gap). DD-PBE0's and HISS's differed from the RPA's by 2 and 4% of it (root mean squares). No energy or level of this defect in an amorphous film was compared with a measurement, so those and their trends with composition are unchecked. In crystals, the enthalpies of making ZnCl₂, GaCl₃ and InCl₃ from their metals' oxides and Cl₂, with O₂ given off, were compared with measured ones, at 298 K and with r²SCAN's harmonic modes. HSE06's were 0.06 eV off for each Cl (a root mean square; 25% of these small enthalpies), within our bar of 0.2 eV, r²SCAN's 28%, DD-PBE0's 24% and HISS's 9%. HSE06's changes between metals were off by 12% of the measured changes, within our bar of 50%. None has dispersion, which would lower these open crystals, so errors may cancel there. HSE06's gap of amorphous InGaZnO₄ is 21% under measured ones, and DD-PBE0's and HISS's are 8 to 9% over."], "members": [{"member": "In:Ga:Zn = 1:1:0, cooled at 10 K/ps", "note": "Over 8 of 8 sites, with a standard error of about 0.20. At 3 of the 8 the trap is shallow in r²SCAN, and a larger cell may not hold it. Hops were searched at 8 sites, which lets a form settle lower.", "r²SCAN": 3.74, "HSE06": 3.67, "DD-PBE0": 3.28, "HISS": 3.55, "HSE06, relaxed": 3.61}, {"member": "In:Ga:Zn = 2:2:1, cooled at 10 K/ps", "note": "Over 8 of 8 sites, with a standard error of about 0.23. At 5 of the 8 the trap is shallow in r²SCAN, and a larger cell may not hold it. Hops were searched at 8 sites, which lets a form settle lower.", "r²SCAN": 3.26, "HSE06": 3.12, "DD-PBE0": 2.71, "HISS": 2.91, "HSE06, relaxed": 3.07}, {"member": "In:Ga:Zn = 1:1:1, cooled at 10 K/ps", "note": "Over 14 of 16 sites, with a standard error of about 0.17. At 8 of the 14 the trap is shallow in r²SCAN, and a larger cell may not hold it. Hops were searched at 16 sites, which lets a form settle lower.", "r²SCAN": 3.23, "HSE06": 3.18, "DD-PBE0": 2.79, "HISS": 3.05, "HSE06, relaxed": 3.13}, {"member": "In:Ga:Zn = 1:1:2, cooled at 30 K/ps", "note": "Over 8 of 8 sites, with a standard error of about 0.44. At 7 of the 8 the trap is shallow in r²SCAN, and a larger cell may not hold it. Hops were searched at 8 sites, which lets a form settle lower.", "r²SCAN": 3.05, "HSE06": 3.03, "DD-PBE0": 2.65, "HISS": 3.02, "HSE06, relaxed": 2.99}, {"member": "In:Ga:Zn = 1:1:4, cooled at 10 K/ps", "note": "Over 6 of 6 sites, with a standard error of about 0.25. At 3 of the 6 the trap is shallow in r²SCAN, and a larger cell may not hold it. Hops were searched at 6 sites, which lets a form settle lower.", "r²SCAN": 2.9, "HSE06": 2.81, "DD-PBE0": 2.43, "HISS": 2.69, "HSE06, relaxed": 2.77}], "agreement": {"margin": 0.62, "all methods": {"on_each_member's_sign": {"agree": 5, "disagree": 0}, "on_each_pair's_order": {"agree": 1, "disagree": 0, "too_close_to_tell": 9}}, "HSE06 against r²SCAN": {"on_each_member's_sign": {"agree": 5, "disagree": 0}, "on_each_pair's_order": {"agree": 2, "disagree": 0, "too_close_to_tell": 8}, "mean_difference": -0.074, "mean_absolute_difference_as_percent_of_the_mean_size": 2.3, "mean_absolute_difference_in_changes_between_members_as_percent_of_their_mean_size": null}, "DD-PBE0 against r²SCAN": {"on_each_member's_sign": {"agree": 5, "disagree": 0}, "on_each_pair's_order": {"agree": 2, "disagree": 0, "too_close_to_tell": 8}, "mean_difference": -0.464, "mean_absolute_difference_as_percent_of_the_mean_size": 14.3, "mean_absolute_difference_in_changes_between_members_as_percent_of_their_mean_size": null}, "HISS against r²SCAN": {"on_each_member's_sign": {"agree": 5, "disagree": 0}, "on_each_pair's_order": {"agree": 1, "disagree": 0, "too_close_to_tell": 9}, "mean_difference": -0.192, "mean_absolute_difference_as_percent_of_the_mean_size": 5.9, "mean_absolute_difference_in_changes_between_members_as_percent_of_their_mean_size": null}, "HSE06, relaxed against r²SCAN": {"on_each_member's_sign": {"agree": 5, "disagree": 0}, "on_each_pair's_order": {"agree": 1, "disagree": 0, "too_close_to_tell": 9}, "mean_difference": -0.122, "mean_absolute_difference_as_percent_of_the_mean_size": 3.8, "mean_absolute_difference_in_changes_between_members_as_percent_of_their_mean_size": null}}}, {"quantity": "the mean over sites of the Fermi level at which the ion at charge +1 would take two electrons and part into a neutral vacancy and a distant ion, from the conduction edge, in eV", "methods_and_checks": ["Plane-wave PAW DFT in our DFT code, in periodic amorphous cells of about 72 metal atoms that a learned potential quenched and r²SCAN relaxed. r²SCAN found the structures, and the hybrids are single points there. DD-PBE0 has 1/ε∞ of exact exchange, and HISS is a double range-separated hybrid. Each site is an O that was chosen at random, apart from its cell's others. \"HSE06, relaxed\" is no single point, but has each structure converged again in HSE06. At each charge DFT relaxed starting structures about the site. Where a first round of those gave a form of the wanted sort, with an even number of electrons, a learned potential proposed more. The lowest form of that sort was taken, which needn't be the lowest in the cell. Where hops were searched, it then settled, step by step, into any lower minimum that it reaches with its charge kept, either over less than 0.2 eV or, if that minimum is no hop away, by a way no higher than its lowest hop. The film wasn't annealed about it. At +1 it's the ion Cl⁻ at the chosen O's site, or within 2.5 Å of it. At −1, r²SCAN searched for a form that traps two further electrons on metals, of which one lies within 4.2 Å of that site or of the ion. Where there is none, or the level (+1/−1) lies over the conduction edge, it's a shallow donor as far as this search shows, and any such trap is at most metastable. Its starts had the ion at or beside its site, so that form and level are for an ion that has had no time to diffuse away. Parting into a neutral vacancy and a distant ion is often lower, and is estimated apart, where both were calculated. That adds the vacancy's formation energy to that of the added ion that is its cell's lowest in r²SCAN, with no interaction or barrier. Charge 0 wasn't searched, since all three traps of one electron that we tested gave it to the band in a larger cell. A formation energy has the Fermi level at the same method's conduction edge, counts Cl from ½Cl₂ and O from ½O₂ at rest, and has Kumagai and Oba's correction for a charge's images. A level (q/q′) is the Fermi level at which those charges' lowest forms tie. Unless they say otherwise, levels are counted from the same method's conduction edge in the perfect cell, with its atoms at rest, so a positive one is in the band. The valence edge is that cell's highest filled level, and a level under it means that the holes would rather be in the band. Two charges' forms may lie at different places, and what is calculated from both then includes the energy of that move. A site that has no such form, as one that traps nothing, has no value. Two sites that lead to one form count once. The methods share their sites, so they can agree on a difference that is only the sites' scatter. At 30 sites of ten such defects in three compositions, r²SCAN's search was repeated with up to twice the starts and other random shakes. Of their 55 forms, 51 kept their energy within 0.05 eV. The other four differed by 0.3 to 0.5 eV (20 to 35% of r²SCAN's mean gap), two each way, so a search can miss a lower form. The two that fell were among the five traps beside F or Cl, so the level (+1/−1) may well be too high, there by 0.15 eV. In cells four times as large, relaxed again in r²SCAN at the lower cutoff and with no new search, 55 formation energies moved by 0.13 eV, and 39 levels by 0.12 (root mean squares; both about 9% of that gap). Those of charged added O, of two holes and of two trapped electrons moved by up to 0.5. At the same structures, 16 r²SCAN levels differed in VASP by 0.04 eV, and 47 formation energies by 0.08 (root mean squares; 3 and 6% of that gap). At 15 sites this defect's formation energy at +1 was higher there, by 0.13 eV (9%) on average, for a reason that we haven't traced. From each method's conduction edge, 27 two-electron levels of added O, and of N, F or Cl in an O's place, lay on average 0.60 eV higher in r²SCAN than in the RPA with G₀W₀'s edge, and 0.42 higher in HSE06 (20 and 14% of G₀W₀'s gap). DD-PBE0's and HISS's differed from the RPA's by 2 and 4% of it (root mean squares). No energy or level of this defect in an amorphous film was compared with a measurement, so those and their trends with composition are unchecked. In crystals, the enthalpies of making ZnCl₂, GaCl₃ and InCl₃ from their metals' oxides and Cl₂, with O₂ given off, were compared with measured ones, at 298 K and with r²SCAN's harmonic modes. HSE06's were 0.06 eV off for each Cl (a root mean square; 25% of these small enthalpies), within our bar of 0.2 eV, r²SCAN's 28%, DD-PBE0's 24% and HISS's 9%. HSE06's changes between metals were off by 12% of the measured changes, within our bar of 50%. None has dispersion, which would lower these open crystals, so errors may cancel there. HSE06's gap of amorphous InGaZnO₄ is 21% under measured ones, and DD-PBE0's and HISS's are 8 to 9% over."], "members": [{"member": "In:Ga:Zn = 1:1:0, cooled at 10 K/ps", "note": "Over 6 of 8 sites, with a standard error of about 0.16. Those that have it needn't be typical. Hops were searched at 8 sites, which lets a form settle lower.", "r²SCAN": 0.8, "HSE06": 0.67, "DD-PBE0": 0.29, "HISS": 0.42, "HSE06, relaxed": 0.63}, {"member": "In:Ga:Zn = 1:1:1, cooled at 10 K/ps", "note": "Over 15 of 16 sites, with a standard error of about 0.10. At 1 of the 15 the vacancy is shallow in r²SCAN. Hops were searched at 16 sites, which lets a form settle lower.", "r²SCAN": 0.6, "HSE06": 0.44, "DD-PBE0": 0.05, "HISS": 0.2, "HSE06, relaxed": 0.41}, {"member": "In:Ga:Zn = 1:1:2, cooled at 30 K/ps", "note": "Over 5 of 8 sites, with a standard error of about 0.12. Those that have it needn't be typical. Hops were searched at 8 sites, which lets a form settle lower.", "r²SCAN": 0.59, "HSE06": 0.37, "DD-PBE0": -0.04, "HISS": 0.07, "HSE06, relaxed": 0.34}, {"member": "In:Ga:Zn = 1:1:4, cooled at 10 K/ps", "note": "Over 4 of 6 sites, with a standard error of about 0.10. Those that have it needn't be typical. Hops were searched at 6 sites, which lets a form settle lower.", "r²SCAN": 0.49, "HSE06": 0.3, "DD-PBE0": -0.07, "HISS": 0.08, "HSE06, relaxed": 0.27}], "agreement": {"margin": 0.22, "all methods": {"on_each_member's_sign": {"agree": 1, "disagree": 0, "too_close_to_tell": 3}, "on_each_pair's_order": {"agree": 1, "disagree": 0, "too_close_to_tell": 5}}, "HSE06 against r²SCAN": {"on_each_member's_sign": {"agree": 4, "disagree": 0}, "on_each_pair's_order": {"agree": 1, "disagree": 0, "too_close_to_tell": 5}, "mean_difference": -0.175, "mean_absolute_difference_as_percent_of_the_mean_size": 28.2, "mean_absolute_difference_in_changes_between_members_as_percent_of_their_mean_size": null}, "DD-PBE0 against r²SCAN": {"on_each_member's_sign": {"agree": 1, "disagree": 0, "too_close_to_tell": 3}, "on_each_pair's_order": {"agree": 1, "disagree": 0, "too_close_to_tell": 5}, "mean_difference": -0.562, "mean_absolute_difference_as_percent_of_the_mean_size": 90.7, "mean_absolute_difference_in_changes_between_members_as_percent_of_their_mean_size": null}, "HISS against r²SCAN": {"on_each_member's_sign": {"agree": 1, "disagree": 0, "too_close_to_tell": 3}, "on_each_pair's_order": {"agree": 1, "disagree": 0, "too_close_to_tell": 5}, "mean_difference": -0.427, "mean_absolute_difference_as_percent_of_the_mean_size": 69.0, "mean_absolute_difference_in_changes_between_members_as_percent_of_their_mean_size": null}, "HSE06, relaxed against r²SCAN": {"on_each_member's_sign": {"agree": 4, "disagree": 0}, "on_each_pair's_order": {"agree": 1, "disagree": 0, "too_close_to_tell": 5}, "mean_difference": -0.207, "mean_absolute_difference_as_percent_of_the_mean_size": 33.5, "mean_absolute_difference_in_changes_between_members_as_percent_of_their_mean_size": null}}}, {"quantity": "the mean over sites of the energy of filling the same site's vacancy from ½Cl₂, from charge 0 to +1, with electrons at the conduction edge, in eV", "methods_and_checks": ["Plane-wave PAW DFT in our DFT code, in periodic amorphous cells of about 72 metal atoms that a learned potential quenched and r²SCAN relaxed. r²SCAN found the structures, and the hybrids are single points there. DD-PBE0 has 1/ε∞ of exact exchange, and HISS is a double range-separated hybrid. Each site is an O that was chosen at random, apart from its cell's others. \"HSE06, relaxed\" is no single point, but has each structure converged again in HSE06. At each charge DFT relaxed starting structures about the site. Where a first round of those gave a form of the wanted sort, with an even number of electrons, a learned potential proposed more. The lowest form of that sort was taken, which needn't be the lowest in the cell. Where hops were searched, it then settled, step by step, into any lower minimum that it reaches with its charge kept, either over less than 0.2 eV or, if that minimum is no hop away, by a way no higher than its lowest hop. The film wasn't annealed about it. At +1 it's the ion Cl⁻ at the chosen O's site, or within 2.5 Å of it. At −1, r²SCAN searched for a form that traps two further electrons on metals, of which one lies within 4.2 Å of that site or of the ion. Where there is none, or the level (+1/−1) lies over the conduction edge, it's a shallow donor as far as this search shows, and any such trap is at most metastable. Its starts had the ion at or beside its site, so that form and level are for an ion that has had no time to diffuse away. Parting into a neutral vacancy and a distant ion is often lower, and is estimated apart, where both were calculated. That adds the vacancy's formation energy to that of the added ion that is its cell's lowest in r²SCAN, with no interaction or barrier. Charge 0 wasn't searched, since all three traps of one electron that we tested gave it to the band in a larger cell. A formation energy has the Fermi level at the same method's conduction edge, counts Cl from ½Cl₂ and O from ½O₂ at rest, and has Kumagai and Oba's correction for a charge's images. A level (q/q′) is the Fermi level at which those charges' lowest forms tie. Unless they say otherwise, levels are counted from the same method's conduction edge in the perfect cell, with its atoms at rest, so a positive one is in the band. The valence edge is that cell's highest filled level, and a level under it means that the holes would rather be in the band. Two charges' forms may lie at different places, and what is calculated from both then includes the energy of that move. A site that has no such form, as one that traps nothing, has no value. Two sites that lead to one form count once. The methods share their sites, so they can agree on a difference that is only the sites' scatter. At 30 sites of ten such defects in three compositions, r²SCAN's search was repeated with up to twice the starts and other random shakes. Of their 55 forms, 51 kept their energy within 0.05 eV. The other four differed by 0.3 to 0.5 eV (20 to 35% of r²SCAN's mean gap), two each way, so a search can miss a lower form. The two that fell were among the five traps beside F or Cl, so the level (+1/−1) may well be too high, there by 0.15 eV. In cells four times as large, relaxed again in r²SCAN at the lower cutoff and with no new search, 55 formation energies moved by 0.13 eV, and 39 levels by 0.12 (root mean squares; both about 9% of that gap). Those of charged added O, of two holes and of two trapped electrons moved by up to 0.5. At the same structures, 16 r²SCAN levels differed in VASP by 0.04 eV, and 47 formation energies by 0.08 (root mean squares; 3 and 6% of that gap). At 15 sites this defect's formation energy at +1 was higher there, by 0.13 eV (9%) on average, for a reason that we haven't traced. From each method's conduction edge, 27 two-electron levels of added O, and of N, F or Cl in an O's place, lay on average 0.60 eV higher in r²SCAN than in the RPA with G₀W₀'s edge, and 0.42 higher in HSE06 (20 and 14% of G₀W₀'s gap). DD-PBE0's and HISS's differed from the RPA's by 2 and 4% of it (root mean squares). No energy or level of this defect in an amorphous film was compared with a measurement, so those and their trends with composition are unchecked. In crystals, the enthalpies of making ZnCl₂, GaCl₃ and InCl₃ from their metals' oxides and Cl₂, with O₂ given off, were compared with measured ones, at 298 K and with r²SCAN's harmonic modes. HSE06's were 0.06 eV off for each Cl (a root mean square; 25% of these small enthalpies), within our bar of 0.2 eV, r²SCAN's 28%, DD-PBE0's 24% and HISS's 9%. HSE06's changes between metals were off by 12% of the measured changes, within our bar of 50%. None has dispersion, which would lower these open crystals, so errors may cancel there. HSE06's gap of amorphous InGaZnO₄ is 21% under measured ones, and DD-PBE0's and HISS's are 8 to 9% over."], "members": [{"member": "In:Ga:Zn = 1:1:0, cooled at 10 K/ps", "note": "Over 6 of 8 sites, with a standard error of about 0.23. Those that have it needn't be typical. Hops were searched at 8 sites, which lets a form settle lower.", "r²SCAN": -2.11, "HSE06": -1.73, "DD-PBE0": -1.43, "HISS": -1.86, "HSE06, relaxed": -1.68}, {"member": "In:Ga:Zn = 1:1:1, cooled at 10 K/ps", "note": "Over 14 of 16 sites, with a standard error of about 0.15. Hops were searched at 16 sites, which lets a form settle lower.", "r²SCAN": -2.37, "HSE06": -1.89, "DD-PBE0": -1.58, "HISS": -1.94, "HSE06, relaxed": -1.86}, {"member": "In:Ga:Zn = 1:1:2, cooled at 30 K/ps", "note": "Over 5 of 8 sites, with a standard error of about 0.14. Those that have it needn't be typical. Hops were searched at 8 sites, which lets a form settle lower.", "r²SCAN": -2.33, "HSE06": -1.77, "DD-PBE0": -1.43, "HISS": -1.73, "HSE06, relaxed": -1.73}, {"member": "In:Ga:Zn = 1:1:4, cooled at 10 K/ps", "note": "Over 4 of 6 sites, with a standard error of about 0.07. Those that have it needn't be typical. Hops were searched at 6 sites, which lets a form settle lower.", "r²SCAN": -2.31, "HSE06": -1.79, "DD-PBE0": -1.48, "HISS": -1.87, "HSE06, relaxed": -1.76}], "agreement": {"margin": 0.32, "all methods": {"on_each_member's_sign": {"agree": 4, "disagree": 0}, "on_each_pair's_order": {"agree": 0, "disagree": 0, "too_close_to_tell": 6}}, "HSE06 against r²SCAN": {"on_each_member's_sign": {"agree": 4, "disagree": 0}, "on_each_pair's_order": {"agree": 0, "disagree": 0, "too_close_to_tell": 6}, "mean_difference": 0.485, "mean_absolute_difference_as_percent_of_the_mean_size": 21.3, "mean_absolute_difference_in_changes_between_members_as_percent_of_their_mean_size": null}, "DD-PBE0 against r²SCAN": {"on_each_member's_sign": {"agree": 4, "disagree": 0}, "on_each_pair's_order": {"agree": 0, "disagree": 0, "too_close_to_tell": 6}, "mean_difference": 0.8, "mean_absolute_difference_as_percent_of_the_mean_size": 35.1, "mean_absolute_difference_in_changes_between_members_as_percent_of_their_mean_size": null}, "HISS against r²SCAN": {"on_each_member's_sign": {"agree": 4, "disagree": 0}, "on_each_pair's_order": {"agree": 0, "disagree": 0, "too_close_to_tell": 6}, "mean_difference": 0.43, "mean_absolute_difference_as_percent_of_the_mean_size": 18.9, "mean_absolute_difference_in_changes_between_members_as_percent_of_their_mean_size": null}, "HSE06, relaxed against r²SCAN": {"on_each_member's_sign": {"agree": 4, "disagree": 0}, "on_each_pair's_order": {"agree": 0, "disagree": 0, "too_close_to_tell": 6}, "mean_difference": 0.522, "mean_absolute_difference_as_percent_of_the_mean_size": 22.9, "mean_absolute_difference_in_changes_between_members_as_percent_of_their_mean_size": null}}}, {"quantity": "the mean over sites of the energy of filling the same site's vacancy from ½Cl₂, from charge +2 to +1, with electrons at the conduction edge, in eV", "methods_and_checks": ["Plane-wave PAW DFT in our DFT code, in periodic amorphous cells of about 72 metal atoms that a learned potential quenched and r²SCAN relaxed. r²SCAN found the structures, and the hybrids are single points there. DD-PBE0 has 1/ε∞ of exact exchange, and HISS is a double range-separated hybrid. Each site is an O that was chosen at random, apart from its cell's others. \"HSE06, relaxed\" is no single point, but has each structure converged again in HSE06. At each charge DFT relaxed starting structures about the site. Where a first round of those gave a form of the wanted sort, with an even number of electrons, a learned potential proposed more. The lowest form of that sort was taken, which needn't be the lowest in the cell. Where hops were searched, it then settled, step by step, into any lower minimum that it reaches with its charge kept, either over less than 0.2 eV or, if that minimum is no hop away, by a way no higher than its lowest hop. The film wasn't annealed about it. At +1 it's the ion Cl⁻ at the chosen O's site, or within 2.5 Å of it. At −1, r²SCAN searched for a form that traps two further electrons on metals, of which one lies within 4.2 Å of that site or of the ion. Where there is none, or the level (+1/−1) lies over the conduction edge, it's a shallow donor as far as this search shows, and any such trap is at most metastable. Its starts had the ion at or beside its site, so that form and level are for an ion that has had no time to diffuse away. Parting into a neutral vacancy and a distant ion is often lower, and is estimated apart, where both were calculated. That adds the vacancy's formation energy to that of the added ion that is its cell's lowest in r²SCAN, with no interaction or barrier. Charge 0 wasn't searched, since all three traps of one electron that we tested gave it to the band in a larger cell. A formation energy has the Fermi level at the same method's conduction edge, counts Cl from ½Cl₂ and O from ½O₂ at rest, and has Kumagai and Oba's correction for a charge's images. A level (q/q′) is the Fermi level at which those charges' lowest forms tie. Unless they say otherwise, levels are counted from the same method's conduction edge in the perfect cell, with its atoms at rest, so a positive one is in the band. The valence edge is that cell's highest filled level, and a level under it means that the holes would rather be in the band. Two charges' forms may lie at different places, and what is calculated from both then includes the energy of that move. A site that has no such form, as one that traps nothing, has no value. Two sites that lead to one form count once. The methods share their sites, so they can agree on a difference that is only the sites' scatter. At 30 sites of ten such defects in three compositions, r²SCAN's search was repeated with up to twice the starts and other random shakes. Of their 55 forms, 51 kept their energy within 0.05 eV. The other four differed by 0.3 to 0.5 eV (20 to 35% of r²SCAN's mean gap), two each way, so a search can miss a lower form. The two that fell were among the five traps beside F or Cl, so the level (+1/−1) may well be too high, there by 0.15 eV. In cells four times as large, relaxed again in r²SCAN at the lower cutoff and with no new search, 55 formation energies moved by 0.13 eV, and 39 levels by 0.12 (root mean squares; both about 9% of that gap). Those of charged added O, of two holes and of two trapped electrons moved by up to 0.5. At the same structures, 16 r²SCAN levels differed in VASP by 0.04 eV, and 47 formation energies by 0.08 (root mean squares; 3 and 6% of that gap). At 15 sites this defect's formation energy at +1 was higher there, by 0.13 eV (9%) on average, for a reason that we haven't traced. From each method's conduction edge, 27 two-electron levels of added O, and of N, F or Cl in an O's place, lay on average 0.60 eV higher in r²SCAN than in the RPA with G₀W₀'s edge, and 0.42 higher in HSE06 (20 and 14% of G₀W₀'s gap). DD-PBE0's and HISS's differed from the RPA's by 2 and 4% of it (root mean squares). No energy or level of this defect in an amorphous film was compared with a measurement, so those and their trends with composition are unchecked. In crystals, the enthalpies of making ZnCl₂, GaCl₃ and InCl₃ from their metals' oxides and Cl₂, with O₂ given off, were compared with measured ones, at 298 K and with r²SCAN's harmonic modes. HSE06's were 0.06 eV off for each Cl (a root mean square; 25% of these small enthalpies), within our bar of 0.2 eV, r²SCAN's 28%, DD-PBE0's 24% and HISS's 9%. HSE06's changes between metals were off by 12% of the measured changes, within our bar of 50%. None has dispersion, which would lower these open crystals, so errors may cancel there. HSE06's gap of amorphous InGaZnO₄ is 21% under measured ones, and DD-PBE0's and HISS's are 8 to 9% over."], "members": [{"member": "In:Ga:Zn = 1:1:0, cooled at 10 K/ps", "note": "Over 7 of 8 sites, with a standard error of about 0.24. Hops were searched at 8 sites, which lets a form settle lower.", "r²SCAN": -1.95, "HSE06": -1.91, "DD-PBE0": -2.38, "HISS": -2.62, "HSE06, relaxed": -1.94}, {"member": "In:Ga:Zn = 1:1:1, cooled at 10 K/ps", "note": "Over 14 of 16 sites, with a standard error of about 0.16. Hops were searched at 16 sites, which lets a form settle lower.", "r²SCAN": -2.04, "HSE06": -1.96, "DD-PBE0": -2.43, "HISS": -2.64, "HSE06, relaxed": -1.99}, {"member": "In:Ga:Zn = 1:1:2, cooled at 30 K/ps", "note": "Over 6 of 8 sites, with a standard error of about 0.28. Those that have it needn't be typical. Hops were searched at 8 sites, which lets a form settle lower.", "r²SCAN": -2.6, "HSE06": -2.56, "DD-PBE0": -3.05, "HISS": -3.21, "HSE06, relaxed": -2.58}, {"member": "In:Ga:Zn = 1:1:4, cooled at 10 K/ps", "note": "Over 4 of 6 sites, with a standard error of about 0.13. Those that have it needn't be typical. Hops were searched at 6 sites, which lets a form settle lower.", "r²SCAN": -2.26, "HSE06": -2.21, "DD-PBE0": -2.66, "HISS": -2.85, "HSE06, relaxed": -2.22}], "agreement": {"margin": 0.39, "all methods": {"on_each_member's_sign": {"agree": 4, "disagree": 0}, "on_each_pair's_order": {"agree": 2, "disagree": 0, "too_close_to_tell": 4}}, "HSE06 against r²SCAN": {"on_each_member's_sign": {"agree": 4, "disagree": 0}, "on_each_pair's_order": {"agree": 2, "disagree": 0, "too_close_to_tell": 4}, "mean_difference": 0.0525, "mean_absolute_difference_as_percent_of_the_mean_size": 2.4, "mean_absolute_difference_in_changes_between_members_as_percent_of_their_mean_size": null}, "DD-PBE0 against r²SCAN": {"on_each_member's_sign": {"agree": 4, "disagree": 0}, "on_each_pair's_order": {"agree": 2, "disagree": 0, "too_close_to_tell": 4}, "mean_difference": -0.418, "mean_absolute_difference_as_percent_of_the_mean_size": 18.9, "mean_absolute_difference_in_changes_between_members_as_percent_of_their_mean_size": null}, "HISS against r²SCAN": {"on_each_member's_sign": {"agree": 4, "disagree": 0}, "on_each_pair's_order": {"agree": 2, "disagree": 0, "too_close_to_tell": 4}, "mean_difference": -0.618, "mean_absolute_difference_as_percent_of_the_mean_size": 27.9, "mean_absolute_difference_in_changes_between_members_as_percent_of_their_mean_size": null}, "HSE06, relaxed against r²SCAN": {"on_each_member's_sign": {"agree": 4, "disagree": 0}, "on_each_pair's_order": {"agree": 2, "disagree": 0, "too_close_to_tell": 4}, "mean_difference": 0.03, "mean_absolute_difference_as_percent_of_the_mean_size": 1.4, "mean_absolute_difference_in_changes_between_members_as_percent_of_their_mean_size": null}}}]}